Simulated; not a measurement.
{"step": "CH3CH2I* → CH2CH2I* + H*", "covered_by": "CH2CHCH2*, 3 in the cell, or 2.9 a nm²", "face": "Ru(0001)", "about": "Part of a network of reactions for the thermal atomic layer deposition of Ru on itself. The slab was cut from the crystal at rev-vdW-DF2's lattice (a = 2.711, c = 4.276 Å), and is 6.4 Å thick, with its lowest 50% of atoms held. In rev-vdW-DF2's tests of this slab with Cl, CO and an adatom, a finer k-mesh than the energies' moved an energy of adsorption by up to 0.01 eV (0.5%), a wider cell (where the site was the same) by 0.01 eV (0.6%), and more held layers by 0.07 eV (3.3%), where the percentages are of those energies' mean size.", "method": "Plane-wave PAW DFT in our DFT code. rev-vdW-DF2 made the structures and vibrations, from starts that learned potentials proposed, and r²SCAN+rVV10, optB88-vdW and RPBE are single points on those structures. optB88-vdW is close kin to rev-vdW-DF2, so their agreement shows little. RPBE has no dispersion, so it binds large fragments too weakly, to the slab and to each other. A star marks what is adsorbed. Energies are electronic, with no zero-point energy unless they say so. PET-MAD ran with D3 dispersion. The slab is Ru64, with its lowest 32 atoms held, in a cell of 1.02 nm² by 25 Å, with a dipole correction. Its k-mesh is 2×2 shifted for structures and 3×3 shifted for energies, which are extrapolated from a Gaussian smearing of 0.2 eV. Each energy had a search for lower electronic states. rev-vdW-DF2's also tested for a magnet, and the other methods have spin only where it found one. In a bond or a structure the slab's atoms are marked (s) and the layer's (l), and z is from the slab's highest atom under the layer alone. Atoms count as bonded within 1.22 times the sum of their covalent radii plus 0.1 Å, and hollows of different stacking aren't told apart. Wavenumbers are with the slab held still, so by the reduced mass the stretch of a bond to one of its atoms is too low, by up to about half where that atom is much the lighter. The layer is held still too, so the stretch of a heavy atom's bond to one of its light atoms can be several times too low. The layer's copies are spectators, and whatever the equation names is added to them. Every structure has that same count, which stay whole on the slab but are arranged anew, and its energy is taken against the layer alone, as its own search arranged it, which needn't be the lowest way. What is added can squeeze the spectators into the rest of a small cell, which can cost more than on a wide face at this coverage. Only a metal atom that is added, bare or in a complex, may bond to spectators, and not if one of its ligands is their like. Any other bond to one counts as another species, and so as another step. Whether such a layer would form, or last at a process's temperature, isn't tested here. Each reactant and product is at its lowest found, in a cell of its own with the whole layer.", "the_layer_alone_in_rev-vdW-DF2": {"copies_by_their_bonds": {"C to 1 Ru (×3)": 2, "C to 1 Ru; C to 2 Ru (×2)": 1}}, "search": "The learned potential PET-MAD began 18 scans and 40 guesses with the bonds half made, tried tops in 112 further arrangements of the spectators, and refined the lowest. DFT tried 1 of its lowest paths, and a lower one may exist. Moves between sites, of the spectators too, are taken to be faster than the step.", "known_errors": ["Against 15 barriers of small molecules on Ru, Rh, Ir and NiAl, derived from measurements (three are those of functionals that match molecular beams, one of them RPBE), the mean absolute error was 0.41 eV (46% of the mean size) in rev-vdW-DF2, 0.50 (55%) in r²SCAN+rVV10, 0.35 (39%) in optB88-vdW and 0.16 (18%) in RPBE. On average rev-vdW-DF2 put the 7 from the gas 0.56 eV (77%) too low, the 5 splittings on the surface 0.29 eV (31%) too low and the 3 recombinations 0.28 eV (22%) too high. In rev-vdW-DF2, 29 differences between them of over 0.2 eV (0.87 on average) were 58% off, and 86% had the right sign. So rev-vdW-DF2 missed our pass mark (0.2 eV and 25%, with differences under 50% off and 85% right in sign). RPBE met it. Trends between faces are barely tested. No measured case had a halogen, a precursor or a large ligand, or was on Mo or a silicide.", "That check is of clean faces. Among spectators only two values were checked, water's binding among O on Ru and CO's barrier to burning among O on Rh (with 0.44 of a layer, against the measured 0.5), and the mean absolute error was 0.18 eV (20% of the mean size) in rev-vdW-DF2, 0.33 (37%) in r²SCAN+rVV10, 0.18 (21%) in optB88-vdW and 0.27 (30%) in RPBE. These are too few for a pass.", "A lower arrangement may exist. A fragment that is no step's reactant has seldom had such a start.", "Of 161 random states and tops on covered faces, a search twice as long from another seed found one lower by over 0.1 eV for 29 (18%), by 1.12 eV at most, and only a higher one for 25. It found one for 1 of the 2 that had none.", "In 14 random cases with no spin in the narrower cells, VASP's r²SCAN+rVV10 gave the saddles' heights over their two ends within 0.008 eV of this program's on average (1.0% of their mean size), and 0.04 eV at worst."], "outcome": "The top is a saddle that was converged on DFT's forces, with a negative curvature along its mode. DFT relaxations from its two sides gave the structures before and after it. Those could stop at 0.05 eV/Å, so either may be a shelf and no true minimum.", "top_above_the_reactants_eV": {"covered": {"rev-vdW-DF2": 0.93, "r²SCAN+rVV10": 0.9, "optB88-vdW": 1.07, "RPBE": 1.43, "range": "0.53 eV, 49% of their mean size (0.17 eV without RPBE)"}, "clean": {"rev-vdW-DF2": 0.1, "r²SCAN+rVV10": 0.13, "optB88-vdW": 0.11, "RPBE": 0.17}}, "top_above_the_free_molecule_eV": {"covered": {"rev-vdW-DF2": -0.22, "r²SCAN+rVV10": -0.44, "optB88-vdW": -0.12, "RPBE": 1.55, "range": "1.99 eV, 342% of their mean size (0.32 eV without RPBE)", "signs": "differ, but only by RPBE's"}, "clean": {"rev-vdW-DF2": -1.33, "r²SCAN+rVV10": -1.51, "optB88-vdW": -1.28, "RPBE": -0.28}}, "top_above_the_products_eV": {"covered": {"rev-vdW-DF2": 0.6, "r²SCAN+rVV10": 0.75, "optB88-vdW": 0.44, "RPBE": 0.32, "range": "0.43 eV, 82% of their mean size (0.31 eV without RPBE)"}}, "reaction_energy_eV": {"covered": {"rev-vdW-DF2": 0.33, "r²SCAN+rVV10": 0.14, "optB88-vdW": 0.63, "RPBE": 1.11, "range": "0.97 eV, 176% of their mean size (0.49 eV without RPBE)", "signs": "agree"}}, "rise_of_the_top_from_the_clean_face_eV": {"rev-vdW-DF2": 1.1, "r²SCAN+rVV10": 1.08, "optB88-vdW": 1.16, "RPBE": 1.83, "range": "0.75 eV, 58% of their mean size (0.08 eV without RPBE)", "signs": "agree"}, "rates": {"about": "By transition-state theory, at kT/h over the highest in free energy of the top and the two sides, with no tunnelling, diffusion or count of equivalent paths. Where two fragments meet, a constant is per site, and is to be multiplied by both coverages. The adsorbate's atoms vibrate harmonically on a rigid slab, with imaginary modes and those under 50 cm⁻¹ raised to that, which understates the entropy of what is loosely bound. They leave out the layer's own vibrations and the entropy of its arrangements.", "°C": [200, 300, 400], "forward": {"rev-vdW-DF2_zero_point_change_to_the_top_eV": -0.18, "rev-vdW-DF2_prefactor_over_the_top_at_300_°C_per_s": "8.2e+11", "log10_rate_constant_per_s": {"rev-vdW-DF2": [3.8, 5.3, 6.3], "r²SCAN+rVV10": [4.2, 5.6, 6.6], "optB88-vdW": [2.4, 4.1, 5.3], "RPBE": [-1.5, 0.9, 2.5], "range": [5.7, 4.7, 4.1], "range_without_RPBE": [1.8, 1.5, 1.3]}}, "backward": {"rev-vdW-DF2_zero_point_change_to_the_top_eV": -0.04, "rev-vdW-DF2_prefactor_over_the_top_at_300_°C_per_s": "1.6e+13", "log10_rate_constant_per_s": {"rev-vdW-DF2": [7.1, 8.2, 9.0], "r²SCAN+rVV10": [5.5, 6.9, 7.9], "optB88-vdW": [8.8, 9.6, 10.2], "RPBE": [10.1, 10.7, 11.1], "range": [4.6, 3.8, 3.2], "range_without_RPBE": [3.3, 2.7, 2.3]}}, "from_the_gas": {"about": "Of an ideal gas that is trapped at every collision, and then either leaves or takes this step, on 15 sites a nm². It assumes a free way to where the path begins, which may be a ready hole in the layer, so the real chance may be orders of magnitude lower.", "collisions_per_site_and_s_at_10_Pa": [6500.0, 5900.0, 5400.0], "log10_chance_per_collision_if_the_way_in_is_free": {"rev-vdW-DF2": [-0.6, -1.1, -1.4], "r²SCAN+rVV10": [0.0, -0.1, -0.2], "optB88-vdW": [-1.6, -2.0, -2.2], "RPBE": [-19.4, -16.6, -14.7], "range": [19.4, 16.5, 14.5], "range_without_RPBE": [1.6, 1.9, 2.0]}}}, "in_rev-vdW-DF2": {"apart": {"CH3CH2I*": "I to 3 Ru", "CH2CH2I*": "C to 1 Ru; I to 3 Ru", "H*": "H to 3 Ru"}, "along_the_path": {"before": {"eV_against_the_top_on_the_structures_mesh": -0.89, "parting_C1–H4_Å": 1.11, "bonded": "I to 3 Ru"}, "top": {"eV_against_the_top_on_the_structures_mesh": 0.0, "parting_C1–H4_Å": 1.54, "bonded": "C to 1 Ru; H to 1 Ru; I to 3 Ru"}, "after": {"eV_against_the_top_on_the_structures_mesh": -0.53, "parting_C1–H4_Å": 2.4, "bonded": "C to 1 Ru; H to 3 Ru; I to 3 Ru"}}, "at_the_top": {"bonds_to_the_slab_Å": {"C1–Ru(s)": [2.31], "H4–Ru(s)": [1.7], "I8–Ru(s)": [2.71, 2.75, 2.94]}, "own_bonds_Å": {"C1–H2": 1.11, "C1–H3": 1.1, "C1–C5": 1.49, "C5–H6": 1.1, "C5–H7": 1.1, "C5–I8": 2.36}, "bader_charge_e": -0.21, "bader_charges_e": {"C1": -0.16, "H2": 0.01, "H3": 0.02, "H4": -0.02, "C5": -0.13, "H6": 0.03, "H7": 0.02, "I8": 0.03}, "work_function_eV": {"the_layer_alone": 3.92, "with_it": 3.69}, "wavenumbers_cm-1": "958i 61 71 118 120 155 249 290 327 400 632 681 946 963 1030 1108 1126 1366 1390 1742 2873 2899 2950 3036", "to_the_nearest_spectators_Å": ["H3–H(l) 1.93", "H4–C(l) 2.45", "I8–H(l) 3.22"], "structure_Å": "C1 0.00 0.00 2.31; H2 0.89 -0.41 2.82; H3 0.20 1.08 2.23; H4 0.29 -1.11 1.29; C5 -1.22 -0.26 3.12; H6 -1.75 -1.20 2.93; H7 -1.14 -0.02 4.19; I8 -2.81 1.26 2.24; Ru(s) -0.24 -0.13 0.01; Ru(s) -2.98 -0.14 -0.07; Ru(s) -4.33 2.21 -0.08; Ru(s) -1.61 2.19 -0.04; H(l) 1.96 1.87 2.18; C(l) 0.56 -3.38 2.16; H(l) -4.19 -1.63 2.56"}}, "notes": ["On the clean face, the saddle's mode hardly changes the reacting C–H distance, so it's mainly another motion, such as a turn, a slide or an approach to the slab.", "In RPBE the reactant lies above the free molecule at this structure, so barriers and rates from that state mean little there."], "doubts": ["The barrier to getting through the layer from the gas has no estimate here, and may be what limits this step.", "Some of these results are doubtful; see the notes after them."], "notes_on_the_results": {"doubts": ["In rev-vdW-DF2 4 of 5 starts of CH2CH2I* didn't stay as they were. The lowest of those became C2H4* + I*, 1.41 eV below the given state, which may be short-lived."]}, "run_times": ["a search for a fragment's layers with the learned potential PET-MAD (136 atoms): 3,846 s on 16 vCPUs (AMD EPYC).", "anneals by molecular dynamics, and relaxations with a learned potential, and not DFT (88 atoms): 125 s on one shared H100.", "relaxations with a learned potential, and not DFT (88 atoms): 2 s on one shared H100.", "rev-vdW-DF2 relaxation of a slab in our DFT code, 4 runs (88 atoms): 64 to 194 s each on 16 vCPUs (AMD EPYC).", "rev-vdW-DF2 single point on a slab in our DFT code, with a search for lower electronic states, 3 runs (88 to 96 atoms): 24 to 515 s each on 16 vCPUs (AMD EPYC, Intel Xeon).", "a search for a fragment's poses with the learned potential PET-MAD (72 atoms): 176 s on 16 vCPUs (AMD EPYC).", "a search for a step's saddles with the learned potential PET-MAD, 2 runs (72 to 96 atoms): 587 to 1,432 s each on 16 vCPUs (AMD EPYC, Intel Xeon).", "a search for a fragment's poses among spectators with the learned potential PET-MAD (96 atoms): 293 s on 16 vCPUs (AMD EPYC).", "rev-vdW-DF2 search for a saddle and its ends in our DFT code, with the learned potential PET-MAD choosing the steps (96 atoms): 694 s on 16 vCPUs (Intel Xeon).", "r²SCAN+rVV10 single point on a slab in our DFT code, with a search for lower electronic states, 2 runs (88 to 96 atoms): 158 to 262 s each on 16 vCPUs (AMD EPYC, Intel Xeon).", "optB88-vdW single point on a slab in our DFT code, with a search for lower electronic states, 2 runs (88 to 96 atoms): 54 to 155 s each on 16 vCPUs (AMD EPYC, Intel Xeon).", "RPBE single point on a slab in our DFT code, with a search for lower electronic states, 2 runs (88 to 96 atoms): 42 to 141 s each on 16 vCPUs (AMD EPYC, Intel Xeon).", "rev-vdW-DF2 force constants of an adsorbate by finite differences in our DFT code, 2 runs (96 atoms): 370 to 390 s each on 16 vCPUs (AMD EPYC)."]}